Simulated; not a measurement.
{"formula": "Ta2W3", "space_group": "P4/mmm", "property": "Bader charges", "method": {"name": "r²SCAN, with Bader's analysis of the density", "program": "our DFT code", "known_error": "In our tests on over 100 crystals, our DFT code's and VASP's mean charges of an element differed by 0.01 e in the median, and by about 0.3 e at most, in perchlorates, where our DFT code's match a calculation with all the electrons."}, "notes": ["Sites are numbered by element in the order of the structure's list, and are given only where an element's atoms differ by 0.05 e or more.", "A Bader charge is not an oxidation state: in a salt it's usually smaller, and in an alloy it also counts how the atoms share the space.", "Our own script averages the atoms' charges, and gives any maximum of the density on a bond between two like atoms of a non-metal or metalloid to those atoms.", "Electrons between the atoms, as in an electride, count as an atom's unless the density has a maximum there.", "The values leave out spin–orbit coupling."], "caution": "The crystal's structure or ground state is in some doubt; see the notes after the results.", "structure": {"cell": {"a": 3.213, "c": 16.07}, "sites": [["Ta", "2g", 0, 0, 0.1986], ["Ta", "2g", 0, 0, 0.3994], ["W", "1a", 0, 0, 0], ["W", "1d", 0.5, 0.5, 0.5], ["W", "2h", 0.5, 0.5, 0.0967], ["W", "2h", 0.5, 0.5, 0.2984]], "relaxed_in": "r²SCAN", "starting_structure": "a calculated one from the Alexandria database"}, "values": {"mean_charges_e": {"Ta": 0.7, "W": -0.47}, "charges_of_unlike_sites_e": {"W1": -0.03, "W2": -0.7, "W3": -0.35, "W4": -0.69}, "mean_basin_volumes_Å3": {"Ta": 14.6, "W": 17.9}}, "ground_state": {"method": "r²SCAN", "program": "our DFT code", "energy_above_hull_meV_per_atom": 16, "magnetic_order": "none"}, "notes_on_the_results": {"notes": ["The remaining notes are on the crystal's structure and ground state.", "The crystal lies 16 meV per atom above another structure of this formula, one from our own calculations in space group I4/mmm."]}, "run_times": {"this_property": ["Our DFT code, r²SCAN single point with Bader charges (10 atoms, 512 k-points): 50 s on 4 vCPUs (AMD EPYC)."]}}